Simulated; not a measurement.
{"formula": "SrAg2S2", "space_group": "I4_1/amd", "property": "electronic permittivity and Born charges", "method": {"name": "HSE06 perturbation theory, with the ions held, on the structure from r²SCAN", "program": "dft", "known_error": "In our tests of HSE06 on 19 crystals without moments, the electronic permittivity was typically 2% from the measured one, and at worst 35% too low."}, "notes": ["The indices and the reflectance, at normal incidence, hold well below the gap and above the vibrations, and the polarisability is by Clausius and Mossotti's relation. A single permittivity is a mean over directions, and the single index and the reflectance follow from the mean electronic permittivity. The principal indices are listed lowest first, and the birefringence is their spread.", "Tensors have x along a and y in the plane of a and b, and a Born tensor is that of the atom at its site's listed position, with a row for each direction of the field.", "The structure's stability wasn't tested in HSE06.", "The remaining notes are on the crystal's structure and ground state.", "r²SCAN puts Cu's and Ag's filled d levels too high, so such a compound's gap is typically 0.6 to 1.1 eV too narrow, and can close."], "caution": "Some of these results are doubtful; see the notes after them.", "values": {"electronic_permittivity": 5.38, "refractive_index": 2.32, "principal_refractive_indices": [2.313, 2.313, 2.328], "birefringence": 0.015, "reflectance_below_the_gap": 0.158, "electronic_polarisability_Å3_per_formula_unit": 16.9, "electronic_permittivity_tensor": [[5.35, 0, 0], [0, 5.35, 0], [0, 0, 5.42]], "born_charges_e": [{"site": "Ag", "mean": 0.7, "tensor": [[0.51, 0, 0], [0, 0.78, 0.33], [0, 0.12, 0.81]]}, {"site": "Sr", "mean": 2.65, "tensor": [[2.59, 0, 0], [0, 2.59, 0], [0, 0, 2.77]]}, {"site": "S", "mean": -2.03, "tensor": [[-2.09, 0, 0], [0, -1.78, 0], [0, 0, -2.2]]}]}, "structure": {"origin_choice": 2, "cell": {"a": 6.1, "c": 12.837}, "sites": [["Ag", "8c", 0, 0, 0], ["Sr", "4b", 0, 0.25, 0.375], ["S", "8e", 0, 0.25, 0.1432]], "relaxed_in": "r²SCAN", "starting_structure": "a calculated one, made by putting other elements into a structure from the Materials Project or the Crystallography Open Database and relaxing it with the learned potential PET-OMat"}, "ground_state": {"method": "r²SCAN", "program": "dft", "energy_above_hull_meV_per_atom": 5, "magnetic_order": "none"}, "notes_on_the_results": {"notes": ["Those differ slightly, which adds to the error of any difference between the runs, and can by itself fail a check.", "The field's k-mesh was a little too coarse. So HSE06's response is corrected by two thirds of the change that r²SCAN shows from that mesh to a converged one, since HSE06's electronic permittivity changed by about that share in our tests. Uncorrected, the mean electronic permittivity is 5.23."]}, "run_times": {"this_property": ["HSE06 single point (10 atoms, 16 k-points): 14 s on 16 vCPUs (Intel Xeon).", "HSE06 DFPT permittivity and Born charges with their ground state (10 atoms, 16 k-points): 4.0 min on 16 vCPUs (Intel Xeon).", "r²SCAN DFPT permittivity and Born charges with their ground state (10 atoms, 16 k-points): 81 s on 4 vCPUs (Intel Xeon).", "r²SCAN DFPT permittivity and Born charges with their ground state (10 atoms, 75 k-points, further k-points of its own for the field's response): 29 s on 16 vCPUs (Intel Xeon).", "Together these used 81 vCPU-minutes."]}}